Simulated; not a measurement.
{"formula": "Bi2MgO5", "space_group": "P2_1/c", "property": "relaxed structure and formation energy", "method": {"name": "r²SCAN", "program": "dft", "known_error": "On oxides and halides in our tests, it missed measured formation enthalpies by 0.07 eV per atom and volumes by 1% on average. Its competing phases and elements may have used any of our builds. Put on one zero, their energies agreed within 0.13 meV per atom in nine of ten, but about one magnetic run in fifty ended in another state."}, "notes": ["The values with spin–orbit coupling rest on a further run, with no atom moved. All the others leave it out. In our tests on four compounds of Pb, formation energies lay 0.12 eV per atom below measured enthalpies on average without the coupling, and 0.03 below with it.", "The hull is built from a list of measured and predicted phases of these elements, in the same method. Most of those were relaxed by a learned potential and then loosely by DFT, which in a few left the potential's cell as it was.", "Without spin–orbit coupling, which lowers free atoms of Tl, Pb, Bi and Po, the cohesive energy is too high.", "A label such as Bi1 counts that element's sites, in the structure's order.", "The formation energy is relative to rhombohedral Bi, hcp Mg and O₂ molecules.", "The gap in r²SCAN is typically 20 to 30% too narrow, by our tests."], "structure": {"cell": {"a": 5.355, "b": 11.277, "c": 8.261, "beta": 110.1}, "sites": [["Bi", "4e", 0.0388, 0.1382, 0.1122], ["Bi", "4e", 0.2299, 0.5864, 0.9639], ["Mg", "4e", 0.4158, 0.0936, 0.8558], ["O", "4e", -0.0151, 0.5795, 0.1239], ["O", "4e", 0.0473, 0.1652, 0.745], ["O", "4e", 0.253, -0.0108, 0.9885], ["O", "4e", 0.3524, 0.7414, 0.5371], ["O", "4e", 0.4906, 0.5181, 0.8388]], "relaxed_in": "r²SCAN", "before_relaxation": {"source": "a calculated one from the Alexandria database", "space_group": "P2_1/c", "cell": {"a": 5.464, "b": 11.28, "c": 8.906, "beta": 112.97}, "sites": [["Bi", "4e", 0.0449, 0.126, 0.13], ["Bi", "4e", 0.2266, 0.5905, 0.9712], ["Mg", "4e", 0.4236, 0.0874, 0.8495], ["O", "4e", 0.0136, 0.5723, 0.1314], ["O", "4e", 0.082, 0.1729, 0.7185], ["O", "4e", 0.254, 0.0095, 0.9912], ["O", "4e", 0.3361, 0.7298, 0.5377], ["O", "4e", 0.463, 0.517, 0.8386]]}}, "values": {"formation_energy_eV_per_atom": -1.475, "energy_above_hull_meV_per_atom": 97, "cohesive_energy_eV_per_atom": 4.04, "band_gap_eV": 1.32, "gap_is_direct": false, "least_direct_gap_eV": 1.5, "density_g_per_cm3": 7.4, "volume_Å3_per_atom": 14.64, "magnetic_order": "none", "formation_energy_with_spin_orbit_eV_per_atom": -1.362, "band_gap_with_spin_orbit_eV": 1.31, "least_direct_gap_with_spin_orbit_eV": 1.48, "dimensions_of_bonding": 3, "is_polar": false, "nearest_neighbours_Å": {"Mg–O": 2.0, "Bi–O": 2.05}, "neighbours": {"Bi1": "5 O (1 at 2.07 and 4 at 2.32 to 2.47 Å)", "Bi2": "6 O at 2.05 to 2.19 Å [BiO₆ octahedron, angles 77 to 107°]", "Mg": "5 O at 2.00 to 2.08 Å [distorted MgO₅ trigonal bipyramid]", "O1": "3 Bi (1 at 2.16, 1 at 2.19 and 1 at 2.32 Å)", "O2 and O4": "1 Mg at 2.04 to 2.08 Å and 2 Bi (1 at 2.05 to 2.07 and 1 at 2.34 to 2.47 Å)", "O3": "2 Mg at 2.00 and 2.03 Å and 2 Bi at 2.07 and 2.45 Å", "O5": "1 Mg at 2.03 Å and 2 Bi at 2.15 Å"}, "shortest_distances_of_other_pairs_Å": {"Mg–Mg": 3.08, "Bi–Mg": 3.32, "Bi–Bi": 3.35}, "lowest_mixture_of_other_formulas": [{"formula": "Bi2Mg4O9", "space_group": "P-3c1", "share_of_atoms": 0.469, "formation_energy_eV_per_atom": -2.036, "structure_is_from": "Alexandria"}, {"formula": "Bi4O7", "space_group": "P-1", "share_of_atoms": 0.344, "formation_energy_eV_per_atom": -1.197, "structure_is_from": "the Materials Project"}, {"formula": "BiO2", "space_group": "C2/c", "share_of_atoms": 0.188, "formation_energy_eV_per_atom": -1.1, "structure_is_from": "the Materials Project"}], "energy_above_that_mixture_meV_per_atom": 97}, "notes_on_the_results": {"notes": ["DFT reaches this structure both by itself and after a learned potential has taken the relaxation's first steps. No distortion of lower symmetry was looked for, except any that an order of spins or orbitals brings, so the crystal may be unstable against one.", "Through its 5 O, Bi1 shares edges with 2 Bi and 1 Mg, and corners with 2 Bi (Bi–O–Bi 111 to 144°) and 4 Mg. Through its 6 O, Bi2 shares edges with 3 Bi, and corners with 2 Bi (Bi–O–Bi 111 to 144°) and 4 Mg. Through its 5 O, Mg shares edges with 1 Bi and 1 Mg, and corners with 8 Bi.", "Another structure of this formula, one from the Materials Project in space group Pbca, lies 63 meV per atom below the crystal. That structure has a formation energy of −1.538 eV per atom and 14.0 Å³ per atom, and is listed with 64 atoms in its primitive cell. On its own mesh of k-points, that structure's gap is 1.0 eV in r²SCAN (a full calculation, which looks between those k-points, may find it up to 1 eV narrower, or closed).", "No moments survive from a start with parallel spins.", "The band gap is indirect, from the zone-boundary point k = (0.5, 0, 0) to the zone-boundary point k = (0, 0.5, 0.5). The least direct gap lies at the zone-boundary point k = (0, 0.5, 0.5). Here k is in the reciprocal axes of the conventional cell."]}, "run_times": {"relaxation_and_ground_state": ["The learned potential PET-MAD, first guess at the structure, which DFT may not use (32 atoms): 13 s on 4 vCPUs (AMD EPYC).", "r²SCAN single point, 3 runs (32 atoms): from 8 s (24 k-points, spin-polarised) to 19 s (108 k-points) on 16 vCPUs (AMD EPYC), summing to 40 s.", "r²SCAN single point (32 atoms, 12 k-points): 13 s on 4 vCPUs (AMD EPYC).", "r²SCAN relaxation, 3 runs (32 atoms, 24 k-points): from 9 s (2 steps) to 20 s (10 steps) on 16 vCPUs (AMD EPYC), summing to 47 s.", "r²SCAN single point with band energies, 4 runs (32 atoms, 24 k-points): from 10 s (bands at 17 k-points) to 25 s (bands at 80 k-points) on 16 vCPUs (AMD EPYC), summing to 69 s.", "r²SCAN+SOC single point with band energies (32 atoms, 12 k-points, bands at 15 k-points): 21 s on 16 vCPUs (AMD EPYC).", "Together these used 49 vCPU-minutes."]}}